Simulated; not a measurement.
{"material": "amorphous La₀.₉Sc₀.₁O₁.₅ on Ga₂AsP", "family": "amorphous insulators on silicon, germanium and other cubic channels", "design": {"channel": "Ga2AsP", "host": "La", "guest": "Sc", "share": 0.1, "nitrogen": 0}, "what": "one periodic stack of amorphous La₀.₉Sc₀.₁O₁.₅ and Ga₂AsP(001), with two interfaces", "formula": "Ga48La40Sc4As20O78P20", "method": "A stack is periodic, with two abrupt interfaces on Ga₂AsP(001), and has no native oxide, interlayer, hydrogen or fixed charge. Both of the channel's faces end in Ga. The insulator has just enough extra anions to take the electrons of the faces' cut bonds. The channel is an unstrained, ordered cell of eight atoms, and not a random alloy. The insulator was melted and quenched between the faces by the learned potential PET-MAD, with every mass set to 25 u, under restraints that keep the channel whole, its back bonds free of anions, the anions apart and the film unpolarised. Then r²SCAN relaxed it for up to about eight steps at one k-point, with the channel's inner planes held, and lined up the two sides by the potentials at their atoms. The insulator's edges are medians over 6 cells of the glass alone, which PET-MAD quenched and r²SCAN relaxed. They are from PBE0 with 1/ε∞ of exact exchange, in one snapshot of PET-MAD's zero-point and 300 K vibrations. The channel's edges are HSE06's at r²SCAN's lattice, with the valence edge raised as spin–orbit coupling raises r²SCAN's. The code is our DFT code, but for the channel's lattice and spin–orbit shift and the glass's ε∞, which are VASP's.", "check_against_measurements": {"summary": "This method failed its check, against internal photoemission from one group on 12 channels and photoemission from seven groups on silicon. Between channels, a change in the insulator's conduction edge over the channel's valence edge was 0.68 eV off (root mean square), where 0.5 was allowed and predicting no change gives 0.70. A change of insulator was 0.69 eV off for electrons, against 0.64, and 0.87 for holes, against 0.92. Without silica, both were about twice as far off as predicting no change. Against internal photoemission, the conduction edges of insulators other than silica lay 0.5 eV too low on silicon, on average, and 0.5 eV too high on germanium. Barriers for holes were 0.7 eV too high on average, and Al₂O₃'s and HfO₂'s on silicon 0.9 to 2.3 eV too high. Nine of the alloy channels weren't compared, SiGe among them. The channel's gap, which the barrier for electrons subtracts, is unchecked, as are the density, the permittivity and the bonds.", "properties": {}}, "caveats": ["The potential feels no long-range field, and it sets where the ions near the interface end up, and so the interface's dipole. Melting eight pairs again in r²SCAN moved their mean barriers by up to 0.7 eV, and the standard errors leave that out.", "A stack has a gap if r²SCAN gives it over 0.3 eV at its one k-point. The others are averaged in, and the mean is unsound if they are the majority.", "By our own rule, a cell is partly crystallised if its cations' strongest Bragg peak is over half a perfect crystal's. Glassy ones have 0.15 to 0.4 of it, and some lie between.", "The hybrid's gaps of these glasses can miss those of real films by about 2 eV either way. Silica's is 9.9 eV against a measured 8.9 (Afanas'ev and Stesmans, 2000)."], "this_stack": {"electron_barrier_ev": 2.302, "hole_barrier_ev": 0.875, "r2scan_gap_at_one_k_point_ev": 0.123}, "mean_of_all_stacks": {"electron_barrier_ev": 1.452, "hole_barrier_ev": 1.725, "percent_with_a_gap": 90.0}, "partly_crystallised": false, "strongest_bragg_peak_of_the_cations": 0.396, "mean_atom_of_the_channel_faces": {"bonds_to_insulator_anions": 1.75, "bonds_to_insulator_cations": 0.0, "bonds_along_the_face": 0.125, "share_with_under_four_bonds": 0.188}, "largest_force_left_ev_angstrom": 0.12, "quench_ps": 13.8, "structure_from_learned_potential": {"lattice_angstrom": [[11.115, 0.0, 0.0], [0.0, 11.115, 0.0], [0.0, 0.0, 33.322]], "sites_fractional": [["Ga", 0.0163, 0.0068, 0.4149], ["Ga", 0.2436, 0.2367, 0.4197], ["Ga", 0.0474, 0.5205, 0.4271], ["Ga", 0.1932, 0.6988, 0.4252], ["Ga", 0.5232, 0.0083, 0.4105], ["Ga", 0.7451, 0.2255, 0.4155], ["Ga", 0.5137, 0.5051, 0.4087], ["Ga", 0.7378, 0.7336, 0.4171], ["P", 0.1314, 0.3761, 0.3788], ["As", 0.3771, 0.126, 0.3749], ["P", 0.125, 0.8619, 0.3783], ["As", 0.368, 0.633, 0.3753], ["P", 0.6321, 0.3654, 0.3755], ["As", 0.8821, 0.122, 0.3718], ["P", 0.6305, 0.8677, 0.3719], ["As", 0.8877, 0.6176, 0.3809], ["Ga", 0.0105, 0.2556, 0.3342], ["Ga", 0.2432, 0.995, 0.3356], ["Ga", 0.0009, 0.7473, 0.3353], ["Ga", 0.2471, 0.4998, 0.3347], ["Ga", 0.5053, 0.2496, 0.3332], ["Ga", 0.7475, 0.9993, 0.3323], ["Ga", 0.5015, 0.7485, 0.3326], ["Ga", 0.7517, 0.502, 0.3361], ["P", 0.125, 0.125, 0.2919], ["As", 0.375, 0.375, 0.2919], ["P", 0.125, 0.625, 0.2919], ["As", 0.375, 0.875, 0.2919], ["P", 0.625, 0.125, 0.2919], ["As", 0.875, 0.375, 0.2919], ["P", 0.625, 0.625, 0.2919], ["As", 0.875, 0.875, 0.2919], ["Ga", 0.0044, 0.0, 0.2502], ["Ga", 0.2456, 0.25, 0.2502], ["Ga", 0.0044, 0.5, 0.2502], ["Ga", 0.2456, 0.75, 0.2502], ["Ga", 0.5044, 0.0, 0.2502], ["Ga", 0.7456, 0.25, 0.2502], ["Ga", 0.5044, 0.5, 0.2502], ["Ga", 0.7456, 0.75, 0.2502], ["P", 0.125, 0.375, 0.2085], ["As", 0.375, 0.125, 0.2085], ["P", 0.125, 0.875, 0.2085], ["As", 0.375, 0.625, 0.2085], ["P", 0.625, 0.375, 0.2085], ["As", 0.875, 0.125, 0.2085], ["P", 0.625, 0.875, 0.2085], ["As", 0.875, 0.625, 0.2085], ["Ga", 0.0044, 0.25, 0.1668], ["Ga", 0.2456, 0.0, 0.1668], ["Ga", 0.0044, 0.75, 0.1668], ["Ga", 0.2456, 0.5, 0.1668], ["Ga", 0.5044, 0.25, 0.1668], ["Ga", 0.7456, 0.0, 0.1668], ["Ga", 0.5044, 0.75, 0.1668], ["Ga", 0.7456, 0.5, 0.1668], ["P", 0.125, 0.125, 0.1251], ["As", 0.375, 0.375, 0.1251], ["P", 0.125, 0.625, 0.1251], ["As", 0.375, 0.875, 0.1251], ["P", 0.625, 0.125, 0.1251], ["As", 0.875, 0.375, 0.1251], ["P", 0.625, 0.625, 0.1251], ["As", 0.875, 0.875, 0.1251], ["Ga", 0.0041, 0.0031, 0.0824], ["Ga", 0.2452, 0.2486, 0.0834], ["Ga", 0.0051, 0.4997, 0.0814], ["Ga", 0.2397, 0.7537, 0.0839], ["Ga", 0.5072, 0.0002, 0.0841], ["Ga", 0.7491, 0.2493, 0.0824], ["Ga", 0.5043, 0.5014, 0.0843], ["Ga", 0.7475, 0.7501, 0.084], ["P", 0.1326, 0.3723, 0.0382], ["As", 0.378, 0.1208, 0.0414], ["P", 0.133, 0.8849, 0.0399], ["As", 0.3611, 0.619, 0.0419], ["P", 0.6361, 0.3868, 0.04], ["As", 0.8783, 0.1283, 0.0377], ["P", 0.6348, 0.889, 0.0401], ["As", 0.8745, 0.6322, 0.0399], ["Ga", 0.0345, 0.2294, 0.9968], ["Ga", 0.251, 0.0121, 0.9938], ["Ga", 0.9833, 0.7876, 0.0024], ["Ga", 0.2773, 0.4633, 0.9949], ["Ga", 0.4802, 0.2836, 0.0114], ["Ga", 0.774, 0.9965, 0.9903], ["Ga", 0.5261, 0.7278, 0.0188], ["Ga", 0.7251, 0.5389, 0.9962], ["O", 0.1459, 0.7132, 0.7959], ["O", 0.2322, 0.5297, 0.9485], ["O", 0.3859, 0.9114, 0.5403], ["O", 0.0009, 0.3524, 0.6495], ["La", 0.6817, 0.1692, 0.6928], ["O", 0.8409, 0.0219, 0.8672], ["La", 0.9831, 0.2017, 0.607], ["La", 0.4127, 0.3925, 0.5098], ["O", 0.2098, 0.8209, 0.5976], ["O", 0.429, 0.726, 0.9062], ["O", 0.3748, 0.5225, 0.7796], ["O", 0.1947, 0.554, 0.6658], ["O", 0.7053, 0.9558, 0.6748], ["O", 0.2817, 0.2137, 0.6306], ["La", 0.7448, 0.3465, 0.8076], ["O", 0.1328, 0.1112, 0.9735], ["La", 0.7075, 0.75, 0.8215], ["La", 0.996, 0.5738, 0.6305], ["O", 0.9466, 0.9905, 0.617], ["O", 0.8817, 0.8834, 0.9706], ["O", 0.7267, 0.8027, 0.4675], ["O", 0.0597, 0.9873, 0.8108], ["O", 0.1439, 0.9782, 0.6988], ["La", 0.352, 0.6813, 0.8307], ["La", 0.8607, 0.0323, 0.7915], ["O", 0.8658, 0.1157, 0.7208], ["O", 0.5603, 0.4051, 0.6414], ["La", 0.7058, 0.9759, 0.6057], ["La", 0.484, 0.7276, 0.4655], ["La", 0.3016, 0.0458, 0.8837], ["O", 0.2693, 0.2608, 0.4738], ["O", 0.5532, 0.1132, 0.5912], ["O", 0.1503, 0.2856, 0.7359], ["La", 0.8008, 0.4057, 0.5057], ["O", 0.5837, 0.8877, 0.7832], ["O", 0.6916, 0.7469, 0.8963], ["La", 0.8494, 0.6499, 0.7273], ["O", 0.2909, 0.0814, 0.7667], ["O", 0.9884, 0.4405, 0.4704], ["La", 0.1815, 0.4114, 0.8938], ["La", 0.947, 0.3187, 0.7185], ["O", 0.3744, 0.377, 0.7047], ["O", 0.9525, 0.9973, 0.466], ["O", 0.1217, 0.9141, 0.9008], ["O", 0.1743, 0.6674, 0.8744], ["O", 0.9365, 0.7031, 0.5751], ["O", 0.4224, 0.646, 0.6364], ["La", 0.5359, 0.8644, 0.7135], ["O", 0.349, 0.2064, 0.8367], ["O", 0.3426, 0.4955, 0.5653], ["O", 0.7464, 0.5019, 0.5689], ["O", 0.7426, 0.2921, 0.8826], ["La", 0.6513, 0.3064, 0.589], ["O", 0.5596, 0.6215, 0.8385], ["La", 0.3409, 0.43, 0.6339], ["O", 0.3418, 0.9457, 0.9528], ["La", 0.2133, 0.4945, 0.7339], ["La", 0.3574, 0.0387, 0.5986], ["O", 0.391, 0.9483, 0.658], ["O", 0.4691, 0.9414, 0.4569], ["O", 0.9118, 0.2697, 0.5448], ["La", 0.0126, 0.5644, 0.8172], ["O", 0.605, 0.6483, 0.9793], ["O", 0.4279, 0.5019, 0.4555], ["O", 0.3804, 0.4711, 0.8723], ["La", 0.2996, 0.154, 0.7006], ["O", 0.7268, 0.3489, 0.7335], ["Sc", 0.6948, 0.1139, 0.8784], ["O", 0.6887, 0.1403, 0.8169], ["O", 0.6294, 0.6561, 0.7111], ["O", 0.8025, 0.9232, 0.5447], ["O", 0.6302, 0.6106, 0.4286], ["O", 0.6069, 0.3284, 0.5197], ["O", 0.8277, 0.56, 0.665], ["O", 0.3959, 0.362, 0.9743], ["O", 0.6398, 0.1065, 0.4311], ["O", 0.781, 0.1867, 0.6269], ["La", 0.5376, 0.465, 0.7355], ["O", 0.7703, 0.5095, 0.944], ["La", 0.1407, 0.2021, 0.8041], ["Sc", 0.3832, 0.3822, 0.8211], ["O", 0.9653, 0.4843, 0.885], ["La", 0.2838, 0.9779, 0.4881], ["La", 0.2323, 0.7403, 0.9356], ["O", 0.343, 0.78, 0.7281], ["La", 0.0286, 0.8825, 0.5657], ["O", 0.8221, 0.2332, 0.4644], ["La", 0.0434, 0.2065, 0.491], ["La", 0.3965, 0.711, 0.572], ["La", 0.7435, 0.7061, 0.5428], ["La", 0.549, 0.5619, 0.9037], ["O", 0.1314, 0.1854, 0.8804], ["O", 0.966, 0.2752, 0.9488], ["O", 0.9292, 0.2481, 0.7928], ["La", 0.9889, 0.0694, 0.9129], ["O", 0.5364, 0.3352, 0.793], ["O", 0.2891, 0.8907, 0.8366], ["Sc", 0.0998, 0.8318, 0.8464], ["O", 0.5157, 0.095, 0.7248], ["O", 0.0038, 0.5089, 0.7459], ["O", 0.932, 0.747, 0.8499], ["La", 0.9369, 0.9344, 0.6871], ["La", 0.7564, 0.0093, 0.484], ["La", 0.6373, 0.6034, 0.6406], ["O", 0.0416, 0.7012, 0.9605], ["O", 0.6309, 0.7719, 0.5955], ["La", 0.2434, 0.7779, 0.6651], ["O", 0.8007, 0.5728, 0.7964], ["O", 0.1396, 0.108, 0.4327], ["La", 0.5606, 0.8832, 0.9272], ["O", 0.133, 0.0677, 0.5356], ["O", 0.8666, 0.8484, 0.7521], ["O", 0.0111, 0.7384, 0.6768], ["O", 0.2634, 0.7732, 0.4686], ["O", 0.7027, 0.0461, 0.9437], ["La", 0.4923, 0.0863, 0.7961], ["Sc", 0.8593, 0.3779, 0.9165], ["La", 0.8892, 0.6929, 0.9142], ["O", 0.1811, 0.4104, 0.8224], ["O", 0.5374, 0.6544, 0.5233], ["O", 0.5301, 0.0217, 0.8779], ["La", 0.1988, 0.896, 0.7614]]}, "structure_after_r2scan": {"lattice_angstrom": [[11.115, 0.0, 0.0], [0.0, 11.115, 0.0], [0.0, 0.0, 33.322]], "sites_fractional": [["Ga", 0.0232, 0.0061, 0.4178], ["Ga", 0.2433, 0.2422, 0.4214], ["Ga", 0.0393, 0.5144, 0.4268], ["Ga", 0.1868, 0.6882, 0.4288], ["Ga", 0.5195, 0.012, 0.4117], ["Ga", 0.7455, 0.2225, 0.42], ["Ga", 0.5149, 0.5014, 0.4063], ["Ga", 0.7345, 0.7361, 0.4165], ["P", 0.13, 0.3766, 0.3782], ["As", 0.3755, 0.1309, 0.3754], ["P", 0.1278, 0.8641, 0.3769], ["As", 0.3579, 0.6431, 0.3739], ["P", 0.6359, 0.3623, 0.3745], ["As", 0.8832, 0.1202, 0.3736], ["P", 0.6302, 0.8739, 0.3719], ["As", 0.8857, 0.6199, 0.3805], ["Ga", 0.0101, 0.2544, 0.3351], ["Ga", 0.2448, 0.9977, 0.336], ["Ga", 0.0027, 0.7475, 0.3353], ["Ga", 0.2455, 0.4991, 0.3346], ["Ga", 0.5051, 0.2485, 0.3332], ["Ga", 0.7485, 0.0012, 0.3327], ["Ga", 0.5057, 0.7496, 0.3335], ["Ga", 0.7525, 0.5035, 0.3362], ["P", 0.125, 0.125, 0.2919], ["As", 0.375, 0.375, 0.2919], ["P", 0.125, 0.625, 0.2919], ["As", 0.375, 0.875, 0.2919], ["P", 0.625, 0.125, 0.2919], ["As", 0.875, 0.375, 0.2919], ["P", 0.625, 0.625, 0.2919], ["As", 0.875, 0.875, 0.2919], ["Ga", 0.0044, 0.0, 0.2502], ["Ga", 0.2456, 0.25, 0.2502], ["Ga", 0.0044, 0.5, 0.2502], ["Ga", 0.2456, 0.75, 0.2502], ["Ga", 0.5044, 0.0, 0.2502], ["Ga", 0.7456, 0.25, 0.2502], ["Ga", 0.5044, 0.5, 0.2502], ["Ga", 0.7456, 0.75, 0.2502], ["P", 0.125, 0.375, 0.2085], ["As", 0.375, 0.125, 0.2085], ["P", 0.125, 0.875, 0.2085], ["As", 0.375, 0.625, 0.2085], ["P", 0.625, 0.375, 0.2085], ["As", 0.875, 0.125, 0.2085], ["P", 0.625, 0.875, 0.2085], ["As", 0.875, 0.625, 0.2085], ["Ga", 0.0044, 0.25, 0.1668], ["Ga", 0.2456, 0.0, 0.1668], ["Ga", 0.0044, 0.75, 0.1668], ["Ga", 0.2456, 0.5, 0.1668], ["Ga", 0.5044, 0.25, 0.1668], ["Ga", 0.7456, 0.0, 0.1668], ["Ga", 0.5044, 0.75, 0.1668], ["Ga", 0.7456, 0.5, 0.1668], ["P", 0.125, 0.125, 0.1251], ["As", 0.375, 0.375, 0.1251], ["P", 0.125, 0.625, 0.1251], ["As", 0.375, 0.875, 0.1251], ["P", 0.625, 0.125, 0.1251], ["As", 0.875, 0.375, 0.1251], ["P", 0.625, 0.625, 0.1251], ["As", 0.875, 0.875, 0.1251], ["Ga", 0.0007, 0.005, 0.0824], ["Ga", 0.2434, 0.2489, 0.0831], ["Ga", 0.0029, 0.5011, 0.081], ["Ga", 0.2368, 0.7551, 0.0838], ["Ga", 0.5035, 0.0031, 0.0842], ["Ga", 0.7481, 0.2496, 0.0828], ["Ga", 0.502, 0.5027, 0.0844], ["Ga", 0.7453, 0.7502, 0.0844], ["P", 0.1262, 0.3701, 0.0394], ["As", 0.3722, 0.1196, 0.0409], ["P", 0.1243, 0.883, 0.0409], ["As", 0.3543, 0.6168, 0.043], ["P", 0.632, 0.3856, 0.0419], ["As", 0.8703, 0.1259, 0.0388], ["P", 0.6292, 0.8864, 0.0427], ["As", 0.8675, 0.6304, 0.0404], ["Ga", 0.0227, 0.2291, 0.9975], ["Ga", 0.2378, 0.0092, 0.9947], ["Ga", 0.9704, 0.7895, 0.0028], ["Ga", 0.2694, 0.4623, 0.9958], ["Ga", 0.4775, 0.283, 0.0118], ["Ga", 0.7553, 0.9948, 0.9927], ["Ga", 0.5161, 0.7296, 0.0198], ["Ga", 0.7132, 0.5378, 0.9975], ["O", 0.1175, 0.709, 0.7973], ["O", 0.2109, 0.5224, 0.9508], ["O", 0.3801, 0.909, 0.5394], ["O", 0.9762, 0.3565, 0.6521], ["La", 0.6508, 0.1612, 0.6939], ["O", 0.8119, 0.0251, 0.872], ["La", 0.9867, 0.202, 0.6116], ["La", 0.4195, 0.4136, 0.5099], ["O", 0.1961, 0.8281, 0.5961], ["O", 0.4091, 0.7199, 0.9091], ["O", 0.345, 0.5157, 0.7793], ["O", 0.1685, 0.5533, 0.6648], ["O", 0.6753, 0.9472, 0.6732], ["O", 0.2217, 0.208, 0.6294], ["La", 0.7125, 0.3441, 0.8086], ["O", 0.1221, 0.1118, 0.9758], ["La", 0.6813, 0.743, 0.8223], ["La", 0.9644, 0.5701, 0.6328], ["O", 0.9281, 0.9917, 0.6176], ["O", 0.8699, 0.8899, 0.9732], ["O", 0.7171, 0.7949, 0.4677], ["O", 0.0308, 0.9833, 0.8143], ["O", 0.11, 0.978, 0.7001], ["La", 0.3253, 0.6751, 0.8296], ["La", 0.8303, 0.0285, 0.794], ["O", 0.8319, 0.1085, 0.7234], ["O", 0.5304, 0.4151, 0.645], ["La", 0.68, 0.9836, 0.6051], ["La", 0.4795, 0.7292, 0.4646], ["La", 0.2756, 0.0407, 0.8838], ["O", 0.2657, 0.2776, 0.4744], ["O", 0.5234, 0.1241, 0.5974], ["O", 0.1173, 0.2793, 0.7374], ["La", 0.8011, 0.3992, 0.5123], ["O", 0.556, 0.882, 0.7858], ["O", 0.6695, 0.7378, 0.8977], ["La", 0.822, 0.6475, 0.7289], ["O", 0.2585, 0.0751, 0.768], ["O", 0.9837, 0.4383, 0.4703], ["La", 0.1553, 0.4053, 0.8948], ["La", 0.914, 0.3133, 0.7204], ["O", 0.3413, 0.3686, 0.7034], ["O", 0.966, 0.9747, 0.4678], ["O", 0.0963, 0.9071, 0.9027], ["O", 0.1483, 0.66, 0.8756], ["O", 0.9206, 0.7033, 0.5752], ["O", 0.3918, 0.6561, 0.6372], ["La", 0.5058, 0.8612, 0.7166], ["O", 0.3201, 0.2015, 0.8382], ["O", 0.3377, 0.4887, 0.5662], ["O", 0.7391, 0.5014, 0.5714], ["O", 0.7099, 0.2955, 0.885], ["La", 0.6308, 0.3129, 0.5951], ["O", 0.5334, 0.613, 0.8387], ["La", 0.3105, 0.4276, 0.6343], ["O", 0.3245, 0.937, 0.9549], ["La", 0.1825, 0.4868, 0.7334], ["La", 0.3244, 0.0421, 0.5982], ["O", 0.3517, 0.9589, 0.6591], ["O", 0.451, 0.9384, 0.4538], ["O", 0.9308, 0.2789, 0.5477], ["La", 0.9856, 0.5579, 0.8179], ["O", 0.5948, 0.6474, 0.9819], ["O", 0.4143, 0.505, 0.448], ["O", 0.3567, 0.4636, 0.8736], ["La", 0.2658, 0.1433, 0.7012], ["O", 0.6949, 0.3428, 0.7347], ["Sc", 0.6649, 0.1172, 0.8804], ["O", 0.6589, 0.1363, 0.8199], ["O", 0.5974, 0.6552, 0.7144], ["O", 0.7852, 0.9222, 0.5445], ["O", 0.6203, 0.618, 0.4218], ["O", 0.605, 0.3299, 0.5228], ["O", 0.7939, 0.5593, 0.6672], ["O", 0.3971, 0.3719, 0.9769], ["O", 0.6366, 0.1065, 0.4338], ["O", 0.7584, 0.1861, 0.629], ["La", 0.5074, 0.4555, 0.7345], ["O", 0.7507, 0.5034, 0.9457], ["La", 0.1112, 0.1972, 0.8051], ["Sc", 0.3545, 0.3767, 0.8218], ["O", 0.94, 0.4787, 0.8866], ["La", 0.2699, 0.9701, 0.4895], ["La", 0.2117, 0.7357, 0.9349], ["O", 0.3127, 0.7818, 0.7291], ["La", 0.0105, 0.884, 0.5673], ["O", 0.8279, 0.2246, 0.4674], ["La", 0.0547, 0.2192, 0.4953], ["La", 0.3808, 0.713, 0.5718], ["La", 0.7284, 0.7023, 0.545], ["La", 0.5283, 0.5558, 0.904], ["O", 0.1071, 0.1829, 0.8836], ["O", 0.9444, 0.2723, 0.9514], ["O", 0.8978, 0.2438, 0.7948], ["La", 0.9657, 0.0627, 0.9151], ["O", 0.5054, 0.3268, 0.7932], ["O", 0.2627, 0.8833, 0.8382], ["Sc", 0.0738, 0.827, 0.8475], ["O", 0.4871, 0.0866, 0.7266], ["O", 0.9742, 0.5043, 0.7469], ["O", 0.9064, 0.7428, 0.851], ["La", 0.9048, 0.9326, 0.6879], ["La", 0.7672, 0.9991, 0.4832], ["La", 0.605, 0.6134, 0.6443], ["O", 0.0212, 0.6975, 0.9619], ["O", 0.6045, 0.7701, 0.5934], ["La", 0.2163, 0.7788, 0.6648], ["O", 0.7739, 0.566, 0.7983], ["O", 0.1408, 0.1128, 0.4342], ["La", 0.5395, 0.879, 0.9274], ["O", 0.1382, 0.0705, 0.5376], ["O", 0.8391, 0.8461, 0.754], ["O", 0.9817, 0.7359, 0.6789], ["O", 0.2589, 0.7616, 0.4704], ["O", 0.6735, 0.0471, 0.9493], ["La", 0.463, 0.0827, 0.7972], ["Sc", 0.8354, 0.3713, 0.9177], ["La", 0.8688, 0.6843, 0.9146], ["O", 0.1548, 0.4054, 0.824], ["O", 0.5172, 0.6326, 0.5203], ["O", 0.5028, 0.022, 0.8811], ["La", 0.1631, 0.8915, 0.7617]]}, "definitions": "The barrier for holes is the channel's valence edge less the insulator's, and that for electrons is the insulator's conduction edge less the channel's. By our own rule, the glass's valence edge passes over one filled level for every 20 anions, which in oxides usually puts it 0.2 to 0.7 eV under the highest, and with nitrogen can put it further. Its conduction edge passes over up to as many empty levels that are spread over fewer than ten atoms.", "run_times": ["r²SCAN and HSE06 on the channel's crystal in our DFT code (8 atoms): 49 s on 16 vCPUs (AMD EPYC).", "melt, quench and vibrations of the glass with PET-MAD, 6 runs (95 atoms): 1,626 to 1,825 s each on 4 vCPUs (AMD EPYC).", "r²SCAN relaxation of the glass in our DFT code, 6 runs (95 atoms): 167 to 710 s each on 16 vCPUs (AMD EPYC, Intel Xeon).", "levels of the glass in our DFT code, once with HSE06 and twice with dielectric-dependent PBE0, 6 runs (95 atoms): 281 to 521 s each on 16 vCPUs (AMD EPYC).", "melt and quench of the insulator on the channel with PET-MAD, 10 runs (210 atoms): 858 to 1,467 s each on 16 vCPUs (AMD EPYC).", "r²SCAN relaxation of the stack in our DFT code, 10 runs (210 atoms): 253 to 633 s each on 16 vCPUs (AMD EPYC, Intel Xeon)."]}